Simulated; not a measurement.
{"material": "Fm-3m NdSe(100) on P-3m1 Ni₂In₃(01-11)", "family": "joints between two conductors", "design": {"substrate": "Ni2In3", "film": "NdSe", "fit": 1}, "method": "One abrupt interface between two stoichiometric slabs in vacuum, at 0 K, with the film strained to the substrate. Indices are on the axes of each space group's standard setting. Each crystal was relaxed beforehand in r²SCAN+rVV10 in VASP. The learned potential PET-MAD ranked its faces and endings, and with D3 chose the arrangement, and but for magnetic metals and some other magnets set the film's thinning and inner displacements and each slab's far face, which DFT holds as they are. r²SCAN+rVV10 in our DFT code (PAW, 480 eV, dipole correction) relaxed up to 6 Å on each side of the interface, and the same atoms of each slab alone, for up to three pairs of endings. The values are those of the pair with the highest work of separation less the cost of its two cuts, which is the potential's less what the bare slabs gain in DFT.", "check_against_measurements": {"summary": "The works were compared with published values for 30 pairs. The 6 pairs of solid elements, whose values rest on estimated surface energies, were 0.27 J/m² off (root mean square), but the 24 of a metal on a carbide, nitride or boride, mostly measured as liquid drops and then raised by 28% (the median by which the solid metals' calculated surface energies exceed their liquids' measured surface tensions), were 1.3 J/m² too high on average, and their differences hardly beat predicting none (1.15 against 1.26 J/m²). The work functions of 41 faces, nearly all of elements, were 0.31 eV off, and 0.11 eV too low on average. Works between other compounds, and the distance, are unchecked. About a fifth of the library was added after this comparison: most of its magnets, ordered alloys and semimetals, every crystal of over 24 atoms, and those with Pr, Nd or a noble gas.", "properties": {"work of separation": {"bar": "missed, with an error in a change of 1.18 J/m², against a bar of 0.45 and 1.44 for predicting no change", "least_change_taken_as_resolved": "1.45 J/m²"}, "contact potential": {"bar": "missed, with an error in a change of 0.41 eV, against a bar of 0.30 and 0.82 for predicting no change", "least_change_taken_as_resolved": "0.45 eV"}}}, "warnings": ["The 4f electrons of Nd are held in the core, as for a trivalent atom, by pslibrary's PAW files with an added f projector that was set by agreement with VASP.", "Nothing tests how far the two crystals would react in time, or whether this interface could be grown. Other faces, endings or oxygen contents can give very different values."], "substrate": {"formula": "Ni2In3", "space_group": "P-3m1", "lattice_lengths_A": [4.377, 4.377, 5.264], "face": "(01-11)", "cells_in_the_ending": 1, "outer_planes_before_relaxing": "In, Ni at 0.4 Å, In at 1.0 Å, Ni at 1.6 Å", "on_the_relaxed_bare_face": "each element's outermost atom lies at a depth of 0.0 Å for In and 0.4 Å for Ni", "bare_work_function_eV": 4.29}, "film": {"formula": "NdSe", "space_group": "Fm-3m", "lattice_lengths_A": [5.956, 5.956, 5.956], "face": "(100)", "cells_in_the_ending": 1, "outer_planes_before_relaxing": "NdSe, NdSe at 3.0 Å", "on_the_relaxed_bare_face": "each element's outermost atom lies at a depth of 0.0 Å for Se and 0.5 Å for Nd", "note": "The lattice lengths are the unstrained crystal's, and the bare levels the strained film's.", "bare_work_function_eV": 2.71}, "fit": "5 cells of NdSe(100) on 3 of Ni₂In₃(01-11), with [031] along [10-1-1], in 85.2 Å² and 100 atoms; the film is strained by −1.4% and −2.6% in the plane and +0.6% along its normal", "values": {"work_of_separation_J_per_m2": 1.35, "shortest_distance_across_A": 2.67, "contact_potential_eV": -1.58}, "standard_errors": {}, "definitions": {"work_of_separation_J_per_m2": "The energy to part the interface into two relaxed slabs, with the film still strained.", "shortest_distance_across_A": "The shortest distance between an atom of the substrate and one of the film.", "contact_potential_eV": "The film's work function less the substrate's, on the bare faces that join."}, "search": ["the learned potential PET-MAD, with D3's dispersion, relaxed 32 placings, and has a work of separation of 1.40 J/m² for this one", "Ni₂In₃ ends, before relaxing and in one cell of its face, in In, Ni at 0.4 Å, In at 1.0 Å, Ni at 1.6 Å", "NdSe ends, before relaxing and in one cell of its face, in NdSe, NdSe at 3.0 Å", "the potential has no spin, and was given La in place of Nd"], "other_endings": [], "bonding": "shortest distance across 2.67 Å (Nd–Ni, the film's atom first); contacts within 1.17 times their covalent radii and 0.7 Å of both atoms' shortest: Nd–Ni 5.9 per nm² at 2.67–3.20 Å, Se–In 1.2 per nm² at 3.03 Å, Nd–In 7.0 per nm² at 3.09–3.83 Å", "structure": {"cell_A": [[6.566, 6.487, 0.0], [-6.566, 6.487, 0.0], [0.0, 0.0, 38.4]], "symbols": "In Ni In Ni In In Ni In Ni In In Ni In Ni In In Ni In Ni In In Ni In Ni In In Ni In Ni In In Ni In Ni In In Ni In Ni In In Ni In Ni In In Ni In Ni In In Ni In Ni In In Ni In Ni In Nd Se Nd Se Nd Se Nd Se Nd Se Nd Se Nd Se Nd Se Nd Se Nd Se Nd Se Nd Se Nd Se Nd Se Nd Se Nd Se Nd Se Nd Se Nd Se Nd Se", "substrate_atoms": 60, "positions_from_the_learned_potential_A": [[2.19, 9.45, 7.61], [0.0, 7.95, 8.09], [2.19, 6.51, 8.24], [-4.37, 5.31, 9.04], [0.0, 10.18, 9.44], [-0.0, 7.39, 10.61], [0.0, 12.28, 10.97], [-4.38, 4.42, 11.53], [0.0, 9.56, 12.14], [2.19, 7.93, 12.49], [0.02, 11.67, 13.63], [2.18, 10.03, 14.01], [-0.01, 8.67, 14.64], [2.19, 7.32, 15.15], [-4.35, 5.73, 15.5], [2.17, 9.41, 16.66], [-0.0, 7.81, 17.27], [-2.18, 6.65, 18.03], [-4.35, 5.18, 18.1], [-0.05, 10.2, 18.42], [-2.19, 9.45, 7.61], [-4.37, 7.95, 8.09], [-2.19, 6.51, 8.24], [4.38, 5.31, 9.04], [2.19, 3.69, 9.44], [-4.38, 7.39, 10.61], [2.19, 5.79, 10.97], [4.38, 4.42, 11.53], [2.19, 3.08, 12.14], [-2.19, 7.93, 12.49], [2.15, 5.19, 13.65], [-2.18, 10.05, 14.0], [2.2, 2.2, 14.6], [-2.18, 7.31, 15.21], [4.39, 5.75, 15.47], [-2.25, 9.45, 16.66], [-4.3, 7.78, 17.08], [0.08, 0.14, 17.77], [4.41, 5.22, 18.06], [2.16, 3.66, 18.57], [0.0, 2.96, 7.61], [4.38, 7.95, 8.09], [0.0, 0.02, 8.24], [0.0, 5.31, 9.04], [-2.19, 3.69, 9.44], [4.38, 7.39, 10.61], [-2.19, 5.79, 10.97], [0.0, 4.42, 11.53], [-2.19, 3.08, 12.14], [0.0, 1.44, 12.49], [-2.16, 5.2, 13.63], [0.01, 3.57, 14.01], [-2.18, 2.22, 14.62], [0.01, 0.85, 15.16], [-0.02, 5.75, 15.61], [0.06, 2.98, 16.67], [4.44, 7.78, 17.09], [2.23, 6.55, 17.74], [-0.01, 5.18, 18.25], [-2.23, 3.59, 18.4], [0.77, 1.17, 30.44], [-0.54, 3.77, 30.79], [-0.54, 3.76, 27.56], [0.77, 1.17, 27.51], [0.76, 1.16, 24.49], [-0.55, 3.76, 24.35], [-0.4, 3.81, 21.03], [0.71, 1.11, 21.46], [-1.86, 6.36, 30.44], [-3.17, 8.96, 30.79], [-3.17, 8.95, 27.56], [-1.86, 6.36, 27.51], [-1.85, 6.36, 24.54], [-3.18, 8.96, 24.39], [-3.17, 8.98, 21.29], [-1.84, 6.37, 21.57], [-0.54, 10.25, 30.44], [4.71, 6.36, 30.79], [4.71, 6.36, 27.56], [-0.54, 10.25, 27.51], [-0.53, 10.26, 24.5], [4.71, 6.36, 24.42], [4.64, 6.33, 20.5], [-0.5, 10.25, 21.48], [3.4, 8.96, 30.44], [-4.48, 5.06, 30.79], [-4.48, 5.06, 27.56], [3.4, 8.95, 27.51], [3.39, 8.94, 24.44], [-4.48, 5.06, 24.37], [-4.42, 5.09, 20.74], [3.34, 8.9, 21.39], [2.08, 5.06, 30.44], [0.77, 7.66, 30.79], [0.77, 7.65, 27.56], [2.08, 5.06, 27.51], [2.08, 5.08, 24.57], [0.76, 7.67, 24.43], [0.65, 7.58, 20.5], [2.14, 5.22, 21.65]], "relaxed_positions_A": [[2.19, 9.45, 7.61], [0.0, 7.95, 8.09], [2.19, 6.51, 8.24], [-4.37, 5.31, 9.04], [0.0, 10.18, 9.44], [-0.0, 7.39, 10.61], [0.0, 12.28, 10.97], [-4.38, 4.42, 11.53], [0.0, 9.56, 12.14], [2.19, 7.93, 12.49], [0.01, 11.7, 13.64], [2.17, 10.03, 14.01], [-0.03, 8.7, 14.67], [2.18, 7.37, 15.16], [-4.35, 5.73, 15.53], [2.19, 9.43, 16.71], [-0.0, 7.84, 17.3], [-2.22, 6.68, 18.01], [-4.39, 5.2, 18.12], [-0.05, 10.22, 18.44], [-2.19, 9.45, 7.61], [-4.37, 7.95, 8.09], [-2.19, 6.51, 8.24], [4.38, 5.31, 9.04], [2.19, 3.69, 9.44], [-4.38, 7.39, 10.61], [2.19, 5.79, 10.97], [4.38, 4.42, 11.53], [2.19, 3.08, 12.14], [-2.19, 7.93, 12.49], [2.16, 5.21, 13.65], [-2.18, 10.07, 13.99], [2.2, 2.21, 14.61], [-2.2, 7.35, 15.22], [4.39, 5.76, 15.51], [-2.28, 9.48, 16.72], [-4.35, 7.81, 17.09], [0.05, 0.15, 17.82], [4.4, 5.24, 18.1], [2.11, 3.74, 18.63], [0.0, 2.96, 7.61], [4.38, 7.95, 8.09], [0.0, 0.02, 8.24], [0.0, 5.31, 9.04], [-2.19, 3.69, 9.44], [4.38, 7.39, 10.61], [-2.19, 5.79, 10.97], [0.0, 4.42, 11.53], [-2.19, 3.08, 12.14], [0.0, 1.44, 12.49], [-2.17, 5.21, 13.64], [0.01, 3.57, 14.0], [-2.17, 2.23, 14.63], [0.02, 0.88, 15.19], [-0.04, 5.76, 15.62], [0.06, 3.01, 16.71], [4.44, 7.86, 17.1], [2.25, 6.55, 17.73], [-0.02, 5.26, 18.2], [-2.21, 3.7, 18.4], [0.78, 1.16, 30.26], [-0.53, 3.76, 30.61], [-0.53, 3.75, 27.38], [0.78, 1.16, 27.33], [0.78, 1.14, 24.38], [-0.53, 3.74, 24.26], [-0.38, 3.77, 21.01], [0.73, 1.07, 21.42], [-1.85, 6.35, 30.26], [-3.16, 8.95, 30.61], [-3.16, 8.94, 27.38], [-1.85, 6.35, 27.33], [-1.84, 6.34, 24.41], [-3.15, 8.94, 24.28], [-3.17, 8.95, 21.14], [-1.81, 6.34, 21.48], [-0.53, 10.24, 30.26], [4.72, 6.35, 30.61], [4.72, 6.35, 27.38], [-0.53, 10.24, 27.33], [-0.51, 10.24, 24.4], [4.73, 6.34, 24.3], [4.65, 6.26, 20.58], [-0.46, 10.18, 21.44], [3.41, 8.95, 30.26], [-4.47, 5.05, 30.61], [-4.47, 5.05, 27.38], [3.41, 8.94, 27.33], [3.41, 8.93, 24.34], [-4.46, 5.04, 24.27], [-4.38, 5.04, 20.78], [3.36, 8.86, 21.36], [2.09, 5.05, 30.26], [0.78, 7.65, 30.61], [0.78, 7.64, 27.38], [2.09, 5.05, 27.33], [2.1, 5.05, 24.43], [0.78, 7.65, 24.33], [0.66, 7.5, 20.39], [2.13, 5.18, 21.59]], "largest_force_eV_per_A": 0.04}, "run_times": ["structure search with the learned potential PET-MAD and D3 (100 atoms): 162 s on 16 vCPUs (AMD EPYC).", "r²SCAN+rVV10 relaxation of a slab in our DFT code, 3 runs (40 to 100 atoms): 57 to 236 s each on 16 vCPUs (AMD EPYC, Intel Xeon).", "r²SCAN+rVV10 single point of a slab in our DFT code, 3 runs (40 to 100 atoms): 37 to 235 s each on 16 vCPUs (AMD EPYC, Intel Xeon)."]}